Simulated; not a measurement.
{"formula": "SrPdCuAl", "space_group": "R3m", "property": "surface energy and work function", "of": {"face": "(1 0 -1 4)", "terminations": ["half a plane of Cu, with SrAl at 0.64 Å beneath it as cut", "half a plane of Cu, with Pd at 1.45 Å beneath it as cut"]}, "method": {"name": "r²SCAN on a slab", "program": "dft", "known_error": "In our r²SCAN tests, work functions were 0.2 eV too low on average and up to 0.7 (37 faces of 16 crystals), and five elements' mean surface energies within 21% of measurement; compounds' are untested."}, "notes": ["The surface stress is rough: in our test on one face of a metal, it went from 0.8 to 1.9 N/m with the mesh and the thickness.", "The cut leaves half of one plane on each side, and a face that ends in a whole plane can have very different values.", "The cut breaks 12.6 Sr–Al (3.62 to 3.72 Å), 9.4 Sr–Cu (3.05 to 3.41 Å), 6.3 Sr–Pd (3.09 to 3.38 Å), 4.7 Cu–Al (2.54 Å), 4.7 Pd–Cu (2.63 Å) and 3.1 Pd–Al (2.53 Å) bonds per nm², for the two new faces together.", "The slab's two sides differ, so its energy and stress are their means, and any pair of numbers is in the order of the terminations.", "The slab is bare and stoichiometric. A learned potential (PET-OMat) chose its cut and starting positions, from which r²SCAN relaxed it, with its middle held. A reconstruction may have been missed, and no other thickness was tried."], "values": {"mean_surface_energy_J_per_m2": 1.01, "work_function_eV": [3.16, 3.59], "mean_tensile_surface_stress_averaged_over_directions_N_per_m": 0.8, "outer_atoms_move_out_from_slab_middle_A": [{"Cu": -0.32}, {"Cu": -0.22}]}, "structure": {"cell": {"a": 4.34, "c": 16.083}, "sites": [["Sr", "3a", 0, 0, 0], ["Pd", "3a", 0, 0, 0.1923], ["Cu", "3a", 0, 0, 0.8103], ["Al", "3a", 0, 0, 0.5045]], "relaxed_in": "r²SCAN", "starting_structure": "a calculated one from the Alexandria database", "slab": {"atoms": 48, "thickness_A": 16.5, "surface_cell": {"a": 7.34, "b": 8.68, "gamma": 90.0}}}, "ground_state": {"method": "r²SCAN", "program": "dft", "energy_above_hull_meV_per_atom": 9, "magnetic_order": "none"}, "notes_on_the_results": {"notes": ["Another cut of this face gives 0.92 J/m², as the mean of its two sides."]}, "run_times": {"this_property": ["The learned potential PET-OMat, first guess at the structure, which DFT may not use (4 atoms): 9 s on 4 vCPUs (AMD EPYC).", "The learned potential PET-OMat, screening and relaxations of candidate slabs, 3 runs (at most 112 atoms): from 24 s (1 face) to 2.7 min (14 faces) on 16 vCPUs, summing to 3.6 min.", "r²SCAN relaxation in a fixed cell, 5 runs (cell with vacuum, 4 steps): from 11 s (12 atoms, 81 k-points) to 61 s (48 atoms, 25 k-points) on 16 vCPUs, summing to 3.4 min.", "r²SCAN single point, 4 runs: from 21 s (4 atoms, 13×13×13 k-mesh) to 2.0 min (4 atoms, 3,042 k-points) on 4 vCPUs (Intel Xeon), summing to 5.0 min.", "r²SCAN single point, 6 runs: from 39 s (24 atoms, 104 k-points, cell with vacuum) to 3.3 min (48 atoms, 56 k-points, cell with vacuum) on 16 vCPUs, summing to 7.8 min.", "Together these used 4.3 vCPU-hours.", "These runs were for 5 cuts of its faces together."]}}